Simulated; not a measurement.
{"formula": "V3Ir2Pt", "space_group": "Imma", "property": "relaxed structure and formation energy", "method": {"name": "r²SCAN", "program": "dft", "known_error": "On magnetic metals in our tests, it missed measured formation enthalpies by 0.08 eV per atom and volumes by 2% on average. Its competing phases and elements may have used any of our builds. Put on one zero, their energies agreed within 0.13 meV per atom in nine of ten, but about one magnetic run in fifty ended in another state."}, "notes": ["A learned potential took the relaxation's first steps, and DFT finished it. No distortion of lower symmetry was looked for, except any that an order of spins or orbitals brings, so the crystal may be unstable against one.", "The values with spin–orbit coupling rest on a further run, with no atom moved and the spins started along c. All the others leave it out.", "The hull is built from a list of measured and predicted phases of these elements, in the same method. Most of those were relaxed by a learned potential and then loosely by DFT, which in a few left the potential's cell as it was.", "In our tests the cohesive energies of 22 transition metals missed by 0.4 eV per atom on average, and a compound carries its elements' errors in proportion.", "The states at the Fermi level are averaged over about 0.1 eV.", "A label such as V1 counts that element's sites, in the structure's order.", "The formation energy is relative to bcc V, fcc Ir and fcc Pt.", "Our list of phases has no other structure of this formula, so none was compared.", "r²SCAN can give a metal moments that are too large, or that the real one lacks, and can choose the wrong order."], "caution": "Some of these results are doubtful; see the notes after them.", "values": {"formation_energy_eV_per_atom": -0.598, "energy_above_hull_meV_per_atom": 32, "cohesive_energy_eV_per_atom": 6.25, "band_gap_eV": 0.0, "states_at_fermi_level_per_eV_per_atom": 0.74, "unenhanced_sommerfeld_coefficient_mJ_per_K2_per_mol_of_atoms": 1.74, "density_g_per_cm3": 14.64, "volume_Å3_per_atom": 13.84, "magnetic_order": "ferrimagnetic", "kind_of_order_is_decided_in_this_method": false, "net_moment_μB_per_formula_unit": 0.24, "formation_energy_with_spin_orbit_eV_per_atom": -0.596, "band_gap_with_spin_orbit_eV": 0.0, "states_at_fermi_level_with_spin_orbit_per_eV_per_atom": 0.76, "dimensions_of_bonding": 3, "is_polar": false, "nearest_neighbours_Å": {"V–Ir": 2.64, "V–Pt": 2.69}, "neighbours": {"V1": "6 Ir (2 at 2.66 and 4 at 2.68 Å), 2 Pt at 2.69 Å and 4 V at 2.71 Å [cuboctahedron]", "V2": "5 Ir (3 at 2.64, 1 at 2.67 and 1 at 2.68 Å), 4 V (2 at 2.71 and 2 at 2.77 Å) and 3 Pt (2 at 2.72 and 1 at 2.73 Å) [cuboctahedron]", "Ir1": "8 V (4 at 2.64, 2 at 2.66 and 2 at 2.67 Å) and 4 Ir (2 at 2.74 and 2 at 2.76 Å) [cuboctahedron]", "Ir2": "8 V (2 at 2.64 and 6 at 2.68 Å), 2 Pt at 2.72 Å and 2 Ir at 2.74 Å [cuboctahedron]", "Pt": "8 V (2 at 2.69, 4 at 2.72 and 2 at 2.73 Å), 2 Pt at 2.71 Å and 2 Ir at 2.72 Å [cuboctahedron]"}, "lowest_mixture_of_other_formulas": [{"formula": "VIr", "space_group": "Cmmm", "share_of_atoms": 0.667, "formation_energy_eV_per_atom": -0.605, "structure_is_from": "the Materials Project"}, {"formula": "VPt", "space_group": "Pmma", "share_of_atoms": 0.333, "formation_energy_eV_per_atom": -0.678, "structure_is_from": "the Materials Project"}], "energy_above_that_mixture_meV_per_atom": 32}, "structure": {"cell": {"a": 3.866, "b": 7.42, "c": 11.578}, "sites": [["V", "4a", 0, 0, 0], ["V", "8h", 0, 0.0081, 0.3355], ["Ir", "4e", 0, 0.25, 0.1652], ["Ir", "4e", 0, 0.25, 0.5029], ["Pt", "4e", 0, 0.25, 0.832]], "relaxed_in": "r²SCAN", "before_relaxation": {"source": "a calculated one from the Alexandria database", "space_group": "Imma", "cell": {"a": 3.874, "b": 7.48, "c": 11.644}, "sites": [["V", "4a", 0, 0, 0], ["V", "8h", 0, 0.0079, 0.3352], ["Ir", "4e", 0, 0.25, 0.1657], ["Ir", "4e", 0, 0.25, 0.5024], ["Pt", "4e", 0, 0.25, 0.8322]]}}, "notes_on_the_results": {"notes": ["Another order lies about as low in the rougher runs, and the net moment is small, so the kind of order isn't decided."]}, "run_times": {"relaxation_and_ground_state": ["The learned potential PET-OMat, first guess at the structure, which DFT may not use (12 atoms): 9 s on 4 vCPUs (AMD EPYC).", "r²SCAN single point, 2 runs (12 atoms, 48 k-points, spin-polarised): 36 to 76 s each on 4 vCPUs (AMD EPYC).", "r²SCAN single point, 6 runs (spin-polarised, light settings): from 60 s to 4.7 min (both of those: 12 atoms, 300 k-points) on 16 vCPUs (AMD EPYC), summing to 19 min.", "r²SCAN relaxation, 7 runs: from 12 s (12 atoms, 288 k-points, 5 steps) to 1.9 min (24 atoms, 135 k-points, spin-polarised, 6 steps) on 16 vCPUs (AMD EPYC), summing to 5.4 min.", "r²SCAN single point, 3 runs (12 atoms): from 20 s (288 k-points, light settings) to 46 s (540 k-points) on 4 vCPUs (Intel Xeon), summing to 88 s.", "r²SCAN single point, 19 runs (spin-polarised): from 11 s (12 atoms, 300 k-points, light settings) to 74 s (24 atoms, 144 k-points, light settings) on 16 vCPUs, summing to 10 min.", "r²SCAN single point with band energies (12 atoms, 540 k-points, bands at 192 k-points, spin-polarised): 59 s on 16 vCPUs (AMD EPYC).", "r²SCAN single point with density of states (12 atoms, 135 k-points, 1,080-point k-mesh for the density of states, spin-polarised): 28 s on 16 vCPUs (AMD EPYC).", "r²SCAN+SOC single point with density of states (12 atoms, 135 k-points, 1,080-point k-mesh for the density of states): 83 s on 16 vCPUs (AMD EPYC).", "Together these used 10 vCPU-hours."]}}